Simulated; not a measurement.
{"material": "amorphous Sb₆₀Te₄₀", "family": "selector and phase-change alloys", "design": {"base": "Sb", "second": "Te", "second_percent": 40, "third": null, "third_percent": 0, "fourth": null, "fourth_percent": 0}, "nominal_atomic_percent": {"Sb": 60.0, "Te": 40.0}, "method": "One cell of this glass, which learned potentials quenched from the melt and DFT then relaxed. One cell's values scatter about the glass's. The melts were cooled under a load, which was chosen to bring six trial glasses near their measured densities. So fast a quench leaves more disorder than a real glass has, and the composition may really crystallise or unmix. VASP then calculated the cells in r²SCAN+rVV10 at one k-point, without spin. A learned potential proposes how the ions follow a strain or a field, and directions in which it slides are pinned. That can leave one cell's modulus a fifth too high. The moduli are Voigt's averages, an upper bound. Neighbours are counted within 0.4 Å of the sum of their covalent radii but not across four-membered rings, and their means are over the atoms. The mean bond length averages each kind of bond's median. The formation energy is from the elements' crystals and molecules, with no correction. The electrons' responses are plain r²SCAN's. The spectrum is of independent electrons on a finer mesh, with the empty bands raised by HSE06's shift. Tauc's line is fitted where α is 100,000 to 400,000 per cm. The index is at 1550 nm, from that spectrum alone. The index leaves out the defects' absorption, below the Tauc gap or under 0.25 eV in r²SCAN. A nearly gapless cell's index can be a fifth from the others'.", "check_against_measurements": {"summary": "Against measurements on chalcogenide films and glasses, this method's mean error, and its root-mean-square error in a change, were: density 3% low and 4% (32 cases, and 1 with no value); Young's modulus 14% low and 20% (32 cases); index 7% high and 11% (18 cases); dielectric constant κ 4% high and 24% (8 cases, and 2 with no value); Tauc gap 22% low and 29% (27 cases). Over amorphous materials of all sorts, they were 1% high and 2% for 50 bond lengths, and 1% high and 13% for 53 coordination numbers. Between like materials the Tauc gap did no better than predicting no change. There were too few cases to judge dielectric constant κ. No formation energy or thermal conductivity was compared.", "properties": {"density": {"bar": "met", "least_change_taken_as_resolved": "10%"}, "Young's modulus": {"bar": "missed, with an error in a change of 20%, against a bar of 13% and 44% for predicting no change", "least_change_taken_as_resolved": "22%"}, "refractive index": {"bar": "missed, with an error in a change of 11%, against a bar of 3.5% and 22% for predicting no change", "least_change_taken_as_resolved": "13%"}, "mean bond length": {"bar": "missed, with an error in a change of 2.7% among films, against a bar of 2% and 22% for predicting no change", "least_change_taken_as_resolved": "4%"}, "mean coordination number": {"bar": "missed, with an error in a change of 13% (15% among films), against a bar of 10% and 69% for predicting no change", "least_change_taken_as_resolved": "17%"}}, "failed": {"Tauc gap, between like materials": "an error in a change of 29%, against a bar of 9% and 24% for predicting no change"}}, "atoms_in_the_cell": {"Sb": 60, "Te": 40}, "density_g_per_cm3": 6.053, "youngs_modulus_gpa": 26.214, "mean_coordination": 2.72, "mean_bond_length_angstrom": 2.909, "formation_energy_ev_per_atom": 0.042, "refractive_index": 5.635, "tauc_gap_ev": 0.244, "bulk_modulus_gpa": 20.433, "shear_modulus_gpa": 10.191, "hse06_gap_between_levels_at_gamma_ev": 0.539, "failures": ["It gave no response to a field. Its gap in r²SCAN is under 0.25 eV, which is too narrow for a finite field."], "structure_from_the_learned_potential": {"cubic_cell_side_angstrom": 14.82, "positions_angstrom": {"Sb": [[4.973, 4.733, 6.617], [11.338, 13.484, 3.562], [9.872, 5.417, 7.81], [4.283, 8.218, 12.695], [7.415, 8.327, 2.617], [2.224, 12.723, 6.733], [4.54, 14.288, 5.926], [6.909, 4.193, 2.823], [5.288, 0.1, 0.634], [12.011, 2.524, 10.662], [6.981, 12.774, 6.109], [12.787, 8.424, 8.561], [7.87, 0.56, 7.062], [9.827, 11.544, 12.391], [8.169, 13.027, 14.269], [14.101, 13.524, 4.423], [0.437, 0.737, 2.737], [1.496, 7.392, 4.988], [2.928, 4.204, 12.539], [7.188, 5.334, 11.945], [1.643, 5.486, 8.742], [14.741, 10.958, 11.263], [9.257, 1.665, 10.772], [8.58, 9.098, 13.317], [13.599, 1.875, 13.647], [7.276, 9.322, 6.934], [8.09, 12.212, 10.086], [6.373, 6.884, 14.288], [8.351, 7.781, 10.76], [0.487, 8.194, 10.022], [1.525, 6.645, 13.992], [3.091, 6.082, 2.99], [12.822, 1.299, 6.164], [10.825, 5.588, 3.497], [4.565, 12.471, 12.111], [5.586, 11.218, 2.757], [9.803, 14.296, 8.926], [1.172, 13.116, 14.619], [13.249, 12.451, 7.393], [0.533, 4.795, 1.231], [8.928, 6.175, 1.381], [5.719, 6.478, 4.098], [11.454, 2.99, 2.291], [13.893, 3.005, 4.0], [0.897, 0.862, 9.611], [12.997, 14.742, 9.939], [10.749, 7.741, 14.599], [9.097, 2.655, 0.109], [14.144, 6.565, 12.114], [6.253, 2.241, 13.76], [0.516, 8.958, 0.57], [0.259, 5.031, 6.105], [7.613, 0.511, 2.417], [2.107, 10.439, 3.919], [5.902, 1.865, 4.311], [4.645, 9.644, 5.154], [14.261, 11.43, 2.377], [12.255, 11.809, 0.136], [7.967, 12.673, 3.435], [12.659, 9.668, 4.078]], "Te": [[3.328, 12.969, 3.023], [3.813, 1.736, 2.408], [11.151, 6.444, 10.245], [13.079, 9.58, 13.209], [10.852, 11.903, 5.92], [2.173, 10.796, 13.35], [12.626, 6.631, 6.26], [10.199, 1.103, 4.515], [8.883, 4.263, 5.031], [1.451, 2.342, 14.762], [7.999, 3.571, 8.975], [3.52, 7.136, 7.189], [3.385, 3.181, 8.52], [12.739, 4.483, 0.051], [0.899, 1.178, 6.826], [9.819, 4.643, 12.944], [13.84, 13.686, 12.618], [6.873, 14.362, 12.112], [4.151, 6.149, 10.794], [5.938, 9.532, 10.772], [5.769, 11.315, 14.446], [10.433, 0.53, 13.642], [10.593, 9.94, 1.649], [14.039, 7.404, 2.754], [12.182, 11.318, 9.829], [12.933, 0.3, 1.142], [2.874, 3.77, 4.852], [4.681, 2.343, 11.27], [9.476, 10.099, 8.605], [14.518, 10.013, 6.524], [9.092, 8.793, 4.853], [2.947, 14.675, 13.045], [4.975, 4.509, 0.369], [3.87, 10.644, 7.683], [3.206, 8.963, 1.749], [5.462, 0.175, 8.55], [0.328, 3.957, 11.15], [7.177, 6.692, 8.022], [1.978, 13.029, 9.55], [12.364, 3.51, 8.014]]}}, "structure_relaxed_by_dft": {"cubic_cell_side_angstrom": 15.044, "positions_angstrom": {"Sb": [[5.139, 4.803, 6.794], [11.453, 13.727, 3.522], [9.964, 5.436, 7.96], [4.496, 8.448, 12.91], [7.561, 8.441, 2.811], [2.335, 12.911, 6.793], [4.548, 14.713, 6.187], [7.059, 4.252, 2.832], [5.335, 0.179, 0.586], [12.205, 2.507, 10.793], [6.936, 13.054, 6.227], [12.92, 8.484, 8.597], [7.988, 0.507, 7.244], [9.91, 11.718, 12.533], [8.169, 13.096, 14.431], [14.223, 13.774, 4.409], [0.275, 0.927, 2.832], [1.618, 7.354, 5.178], [3.088, 4.347, 12.771], [7.397, 5.525, 12.14], [1.831, 5.588, 9.007], [14.855, 11.105, 11.371], [9.469, 1.597, 10.968], [8.72, 9.259, 13.525], [13.816, 2.064, 13.9], [7.438, 9.376, 7.016], [8.199, 12.383, 10.212], [6.541, 7.06, 14.512], [8.577, 7.969, 10.923], [0.383, 8.318, 10.082], [1.516, 6.815, 14.143], [3.184, 6.044, 3.149], [12.991, 1.305, 6.229], [10.908, 5.678, 3.683], [4.581, 12.617, 12.215], [5.561, 11.445, 2.881], [9.959, 14.458, 9.102], [1.079, 13.398, 14.5], [13.282, 12.572, 7.391], [0.599, 4.923, 1.141], [9.101, 6.352, 1.482], [5.855, 6.467, 4.189], [11.513, 3.087, 2.366], [13.889, 3.158, 4.142], [1.073, 0.797, 9.703], [13.359, 15.003, 10.025], [10.895, 7.907, 14.845], [9.167, 2.645, 0.086], [14.352, 6.596, 12.222], [6.345, 2.358, 13.938], [0.497, 9.002, 0.688], [0.455, 4.929, 6.35], [7.693, 0.438, 2.27], [2.182, 10.499, 4.004], [6.065, 1.915, 4.213], [4.736, 9.75, 5.176], [14.478, 11.585, 2.454], [12.466, 11.867, 0.234], [7.922, 12.912, 3.548], [12.878, 9.77, 4.16]], "Te": [[3.239, 13.102, 3.214], [3.868, 1.729, 2.455], [11.327, 6.537, 10.355], [13.245, 9.772, 13.395], [10.893, 12.16, 5.868], [2.137, 11.007, 13.51], [13.032, 6.555, 6.413], [10.335, 1.142, 4.488], [8.907, 4.284, 5.126], [1.484, 2.453, 14.943], [8.204, 3.633, 9.316], [3.687, 7.221, 7.33], [3.5, 3.263, 8.695], [13.002, 4.636, 0.081], [0.885, 1.176, 6.938], [9.93, 4.688, 13.219], [13.813, 13.941, 12.681], [6.909, 14.496, 12.315], [4.272, 6.342, 11.044], [6.08, 9.686, 10.917], [5.669, 11.554, 14.642], [10.577, 0.546, 13.893], [10.789, 10.045, 1.705], [14.302, 7.516, 2.913], [12.351, 11.467, 9.902], [13.151, 0.401, 1.096], [3.098, 3.743, 5.009], [4.753, 2.498, 11.396], [9.574, 10.319, 8.615], [14.678, 10.225, 6.58], [9.308, 8.634, 5.021], [2.951, 14.901, 13.056], [5.104, 4.664, 0.269], [4.068, 10.859, 7.698], [3.186, 8.984, 1.777], [5.589, 0.139, 8.796], [0.429, 4.072, 11.281], [7.329, 6.789, 8.197], [2.024, 13.142, 9.619], [12.536, 3.456, 8.126]]}}, "run_times": ["melt and quench on a learned NEP in LAMMPS, and an anneal on PET-MAD-S 1.6, 6 runs (100 atoms): 1,214 to 1,377 s each on 4 vCPUs (AMD EPYC).", "r²SCAN+rVV10 relaxation in VASP, 6 runs (100 atoms): 715 to 1,562 s each on 16 vCPUs (AMD EPYC, Intel Xeon).", "r²SCAN response to a field in VASP, with no result, 3 runs: 63 to 84 s each on 16 vCPUs (AMD EPYC, Intel Xeon).", "r²SCAN+rVV10 elastic constants in VASP, 6 runs (100 atoms): 934 to 1,806 s each on 16 vCPUs (AMD EPYC, Intel Xeon).", "HSE06 levels in VASP, 4 runs (100 atoms): 177 to 224 s each on 16 vCPUs (AMD EPYC, Intel Xeon).", "r²SCAN optical spectrum in VASP, 4 runs (100 atoms): 425 to 748 s each on 16 vCPUs (AMD EPYC, Intel Xeon).", "r²SCAN response to a field in VASP (100 atoms): 3,913 s on 16 vCPUs (Intel Xeon)."]}